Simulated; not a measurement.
{"formula": "InGaVF6", "space_group": "P312", "property": "magnetic ground state among collinear orders", "method": {"name": "r²SCAN+U (U = 1 eV on V)", "program": "dft", "known_error": "On oxides and halides with a U in our tests, it told rightly whether a magnet has a net moment or is an antiferromagnet in 158 of 184, missed measured ordered moments by 0.3 μB on average, and gave an order to 10 of 11 that really have none. Its competing phases and elements may have used one too. Put on one zero, their energies agreed within 0.13 meV per atom in nine of ten, but about one magnetic run in fifty ended in another state."}, "notes": ["The moments are spins alone, and a site's is that within a sphere whose radius is about 0.4 of its atom's shortest bond.", "In our tests on five chlorides and bromides, the gap in r²SCAN with a U was up to 1.5 eV too narrow. We have tested no fluoride, whose gap may be several eV too narrow.", "The nearest spins form triangles, whose three spins can't all be opposed. So a non-collinear order, which this search leaves out, may be lower."], "caution": "Some of these results are doubtful; see the notes after them.", "values": {"magnetic_order": "antiferromagnetic", "kind_of_order_is_decided_in_this_method": false, "net_moment_μB_per_formula_unit": 0.0, "site_moments_μB": {"V": [2.29, -2.29]}, "list_of_orders": [{"order": "the ground state's order (spins opposed in 2/3 of the V–V pairs at 5.36 Å and all at 5.92 Å)", "energy_meV_per_magnetic_atom": -0.3}, {"order": "spins opposed in 2/3 of the V–V pairs at 5.36 Å and none at 5.92 Å", "energy_meV_per_magnetic_atom": -0.3}, {"order": "parallel spins", "energy_meV_per_magnetic_atom": 0}, {"order": "spins opposed in none of the V–V pairs at 5.36 Å and all at 5.92 Å", "energy_meV_per_magnetic_atom": 0.0}]}, "structure": {"cell": {"a": 5.356, "c": 5.915}, "sites": [["In", "1a", 0, 0, 0], ["Ga", "1d", "1/3", "2/3", 0.5], ["V", "1f", "2/3", "1/3", 0.5], ["F", "6l", 0.0262, 0.384, 0.3212]], "relaxed_in": "r²SCAN+U (U = 1 eV on V)", "starting_structure": "a calculated one from the Alexandria database"}, "ground_state": {"method": "r²SCAN+U", "program": "dft", "energy_above_hull_meV_per_atom": 40}, "notes_on_the_results": {"notes": ["By their coarse meshes of k-points, the list's energies can be several meV off.", "The lowest orders that were compared lie within 1 meV per magnetic atom of each other, so in this method the crystal would order only below about 10 K, if at all, unless other pairs of spins couple more strongly.", "The magnetic order is undecided, since the lowest states are too close to rank with confidence. One of them has a net moment of 3.0 μB per formula unit, and the values are for another. Spins are opposed in 2/3 of the V–V pairs at 5.36 Å and in all at 5.92 Å. The spins form alternating (101) layers, 3.7 Å apart.", "This is the lowest state found from five collinear starts. The list's distances and energies, per V, are from rougher runs with fewer k-points, on the structure relaxed from parallel spins. With the full k-points, and relaxed only where that promised a gain, this state lies 0.3 meV per V below parallel spins. Relaxing this order promised next to no gain, so its structure is the one to which the parallel start relaxed. The gap depends on the order: in r²SCAN+U and on the same k-points, another state, with a net moment of 3.0 μB per formula unit, has a gap that is 0.07 eV narrower. The list leaves out the state without moments, which lies at +3443."]}}